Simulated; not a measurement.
{"material": "amorphous Al₅₅Hf₄₅ oxynitride with 24% N", "family": "amorphous high-κ oxides", "design": {"base": "Al", "second": "Hf", "second_percent": 45, "third": null, "third_percent": 0, "fourth": null, "fourth_percent": 0, "nitrogen": 24}, "nominal_atomic_percent": {"Al": 21.65, "Hf": 17.72, "N": 14.55, "O": 46.08}, "method": "One cell of this glass, which learned potentials quenched from the melt and DFT then relaxed. One cell's values scatter about the glass's. Springs kept the hot anions from pairing. So fast a quench leaves more disorder than a real glass has, and the composition may really crystallise or unmix. VASP then calculated the cells in r²SCAN+rVV10 at one k-point, without spin. A cell counts as relaxed if no force is over 0.15 eV/Å. A learned potential proposes how the ions follow a strain or a field, and directions in which it slides are pinned. That can leave one cell's modulus a fifth too high. The moduli are Voigt's averages, an upper bound. Neighbours are counted within 1.32 times the cation's usual distance to its three nearest anions, and their means are over the cations. The mean bond length averages each kind of bond's median. The formation energy is from the elements' crystals and molecules, whose runs had their own cutoff and k-meshes, with no correction. The electrons' responses are plain r²SCAN's. The spectrum is of independent electrons on a finer mesh, with the empty bands raised by HSE06's shift. Tauc's line is fitted where α is 30,000 to 200,000 per cm, and no gap is given where it ends well below the cells' lowest transitions. The index is at 633 nm, from ε∞ in a finite field, with that spectrum's dispersion.", "check_against_measurements": {"summary": "Against measurements on dense films and bulk glasses of oxides and oxynitrides, this method's mean error, and its root-mean-square error in a change, were: density 1% low and 5% (45 cases); Young's modulus 18% low and 21% (29 cases); index 1% high and 3% (34 cases); dielectric constant κ 3% low and 37% (76 cases); Tauc gap 13% low and 23% (31 cases, and 1 with no value). Over amorphous materials of all sorts, they were 1% high and 2% for 50 bond lengths, and 1% high and 13% for 53 coordination numbers. No formation energy or thermal conductivity was compared.", "properties": {"density": {"bar": "met", "least_change_taken_as_resolved": "12%"}, "Young's modulus": {"bar": "missed, with an error in a change of 21% (23% among films), against a bar of 11% and 64% for predicting no change", "least_change_taken_as_resolved": "26%"}, "refractive index": {"bar": "missed, with an error in a change of 4.1% among films, against a bar of 3.5% and 19% for predicting no change", "least_change_taken_as_resolved": "7%"}, "dielectric constant κ": {"bar": "missed, with an error in a change of 37% (45% among films), against a bar of 15% and 90% for predicting no change", "least_change_taken_as_resolved": "57%"}, "Tauc gap": {"bar": "missed, with an error in a change of 23%, against a bar of 9% and 39% for predicting no change", "least_change_taken_as_resolved": "26%"}, "mean bond length": {"bar": "missed, with an error in a change of 2.7% among films, against a bar of 2% and 22% for predicting no change", "least_change_taken_as_resolved": "4%"}, "mean coordination number": {"bar": "missed, with an error in a change of 13% (15% among films), against a bar of 10% and 69% for predicting no change", "least_change_taken_as_resolved": "17%"}}}, "atoms_in_the_cell": {"Al": 22, "Hf": 17, "N": 14, "O": 46}, "density_g_per_cm3": 6.469, "youngs_modulus_gpa": 165.105, "mean_coordination": 5.077, "mean_bond_length_angstrom": 1.975, "formation_energy_ev_per_atom": -2.939, "static_dielectric_constant": 14.235, "refractive_index": 2.024, "tauc_gap_ev": 3.923, "bulk_modulus_gpa": 123.492, "shear_modulus_gpa": 64.637, "electronic_dielectric_constant": 3.958, "hse06_gap_between_levels_at_gamma_ev": 4.377, "failures": [], "structure_from_the_learned_potential": {"cubic_cell_side_angstrom": 10.563, "positions_angstrom": {"Al": [[7.905, 3.301, 7.055], [3.182, 6.398, 7.159], [9.795, 8.542, 7.557], [6.727, 9.329, 10.29], [5.816, 0.456, 2.249], [6.611, 5.425, 5.097], [1.295, 9.069, 5.26], [2.486, 0.796, 6.025], [1.984, 3.254, 2.843], [6.549, 3.295, 2.644], [6.153, 8.237, 2.53], [6.18, 5.479, 0.191], [0.395, 6.396, 9.24], [0.275, 4.677, 1.349], [2.256, 5.603, 4.451], [4.06, 2.505, 4.19], [10.008, 9.44, 10.44], [4.944, 9.323, 8.066], [8.829, 4.248, 9.706], [1.418, 0.4, 3.273], [3.651, 2.95, 7.101], [5.514, 4.378, 8.041]], "Hf": [[1.337, 1.578, 8.764], [5.919, 2.226, 10.264], [1.984, 8.773, 8.646], [6.312, 0.583, 5.374], [9.59, 1.088, 5.906], [9.548, 4.534, 4.171], [3.072, 10.514, 0.443], [8.603, 7.079, 1.391], [9.374, 9.453, 3.431], [9.212, 1.966, 1.695], [4.404, 5.573, 2.453], [8.454, 1.07, 8.767], [1.527, 7.813, 1.739], [6.784, 6.952, 7.563], [0.417, 3.883, 7.077], [4.561, 8.436, 5.15], [3.107, 3.871, 10.218]], "N": [[5.805, 3.832, 1.038], [10.558, 8.193, 9.172], [7.926, 8.216, 2.915], [5.689, 9.617, 6.451], [6.767, 4.666, 6.768], [9.371, 3.251, 5.849], [10.074, 2.151, 8.091], [8.302, 0.226, 4.591], [1.91, 2.48, 6.814], [3.273, 4.166, 3.794], [4.577, 2.96, 8.834], [0.787, 0.338, 5.018], [7.579, 3.056, 9.056], [4.275, 1.728, 5.821]], "O": [[2.393, 6.384, 2.833], [8.557, 7.426, 7.18], [0.232, 3.275, 2.863], [7.247, 1.411, 1.572], [8.032, 5.569, 0.003], [2.985, 6.829, 5.456], [10.232, 8.577, 1.464], [2.067, 0.027, 7.597], [0.783, 5.035, 5.251], [3.809, 8.017, 7.549], [8.292, 8.642, 10.554], [2.646, 1.681, 3.241], [6.652, 0.373, 9.537], [5.818, 6.886, 5.797], [1.636, 3.8, 8.967], [9.843, 5.729, 2.415], [2.25, 9.772, 2.229], [6.167, 8.378, 8.921], [5.861, 5.764, 9.035], [4.669, 1.095, 1.031], [0.649, 6.16, 0.397], [4.029, 5.553, 0.476], [9.922, 5.09, 8.545], [10.381, 0.532, 2.45], [7.437, 1.589, 6.811], [5.85, 9.439, 1.248], [5.901, 4.669, 3.67], [0.505, 8.356, 3.87], [1.955, 4.026, 1.298], [9.322, 0.594, 10.529], [5.618, 1.944, 3.467], [2.545, 8.335, 0.127], [8.27, 3.302, 2.992], [4.798, 7.401, 3.34], [3.91, 10.021, 9.279], [1.899, 6.481, 8.323], [5.585, 9.872, 3.715], [2.969, 9.662, 5.198], [0.798, 8.411, 6.754], [8.221, 5.801, 4.646], [6.331, 6.73, 1.437], [9.225, 10.219, 7.455], [1.154, 10.346, 9.969], [9.806, 3.496, 0.44], [3.931, 4.784, 7.132], [2.496, 1.853, 10.473]]}}, "structure_relaxed_by_dft": {"cubic_cell_side_angstrom": 10.539, "positions_angstrom": {"Al": [[7.894, 3.283, 7.032], [3.169, 6.396, 7.13], [9.765, 8.502, 7.551], [6.705, 9.321, 10.282], [5.801, 0.465, 2.262], [6.585, 5.389, 5.07], [1.321, 8.982, 5.253], [2.462, 0.774, 6.019], [1.999, 3.242, 2.848], [6.537, 3.267, 2.616], [6.132, 8.219, 2.527], [6.131, 5.501, 0.17], [0.395, 6.377, 9.216], [0.298, 4.664, 1.349], [2.265, 5.585, 4.435], [4.062, 2.473, 4.213], [9.993, 9.435, 10.431], [4.924, 9.329, 8.061], [8.801, 4.246, 9.687], [1.421, 0.375, 3.277], [3.65, 2.938, 7.085], [5.509, 4.384, 8.001]], "Hf": [[1.338, 1.591, 8.744], [5.891, 2.235, 10.245], [1.993, 8.752, 8.639], [6.312, 0.547, 5.385], [9.582, 1.073, 5.906], [9.52, 4.539, 4.151], [3.05, 10.497, 0.455], [8.57, 7.065, 1.375], [9.38, 9.41, 3.445], [9.209, 1.972, 1.694], [4.401, 5.534, 2.419], [8.434, 1.07, 8.75], [1.517, 7.773, 1.736], [6.688, 7.034, 7.503], [0.422, 3.89, 7.051], [4.552, 8.4, 5.108], [3.097, 3.904, 10.171]], "N": [[5.744, 3.85, 1.039], [10.53, 8.171, 9.173], [7.909, 8.217, 2.914], [5.762, 9.491, 6.454], [6.74, 4.615, 6.713], [9.362, 3.235, 5.82], [10.039, 2.153, 8.06], [8.29, 0.242, 4.564], [1.911, 2.466, 6.789], [3.289, 4.14, 3.811], [4.561, 2.983, 8.811], [0.771, 0.276, 5.011], [7.553, 3.045, 9.045], [4.273, 1.671, 5.838]], "O": [[2.393, 6.331, 2.809], [8.493, 7.415, 7.177], [0.242, 3.277, 2.837], [7.214, 1.46, 1.571], [8.002, 5.546, 0.026], [2.947, 6.848, 5.432], [10.208, 8.563, 1.47], [2.015, 0.016, 7.585], [0.791, 5.017, 5.233], [3.798, 8.011, 7.535], [8.276, 8.644, 10.524], [2.639, 1.663, 3.265], [6.621, 0.384, 9.519], [5.735, 6.818, 5.735], [1.622, 3.791, 8.92], [9.846, 5.738, 2.398], [2.249, 9.735, 2.232], [6.104, 8.367, 8.952], [5.878, 5.776, 8.977], [4.648, 1.101, 1.049], [0.681, 6.139, 0.39], [4.045, 5.593, 0.42], [9.897, 5.077, 8.526], [10.368, 0.536, 2.453], [7.437, 1.557, 6.8], [5.838, 9.437, 1.261], [5.893, 4.654, 3.628], [0.555, 8.291, 3.838], [1.997, 4.037, 1.312], [9.289, 0.605, 10.529], [5.618, 1.931, 3.482], [2.555, 8.331, 0.132], [8.259, 3.314, 2.978], [4.766, 7.38, 3.299], [3.871, 10.039, 9.241], [1.901, 6.468, 8.311], [5.561, 9.84, 3.728], [2.973, 9.636, 5.216], [0.78, 8.353, 6.741], [8.191, 5.798, 4.622], [6.338, 6.74, 1.425], [9.203, 10.179, 7.448], [1.141, 10.338, 9.968], [9.8, 3.495, 0.433], [3.911, 4.785, 7.103], [2.497, 1.879, 10.455]]}}, "run_times": ["melt and quench on the learned potential PET-MAD-S 1.6 (with VASP's single points, to correct its pressure), 6 runs (97 to 104 atoms): 5,265 to 9,184 s each on 4 vCPUs (AMD EPYC).", "r²SCAN+rVV10 relaxation in VASP, 6 runs (97 to 104 atoms): 260 to 743 s each on 16 vCPUs (AMD EPYC, Intel Xeon).", "r²SCAN response to a field in VASP, 4 runs (97 to 104 atoms): 1,126 to 1,671 s each on 16 vCPUs (AMD EPYC).", "r²SCAN+rVV10 force constants in VASP, 4 runs (97 to 104 atoms): 558 to 702 s each on 16 vCPUs (AMD EPYC, Intel Xeon).", "r²SCAN+rVV10 elastic constants in VASP, 6 runs (97 to 104 atoms): 669 to 2,285 s each on 16 vCPUs (AMD EPYC, Intel Xeon).", "HSE06 levels in VASP, 4 runs (97 to 104 atoms): 157 to 219 s each on 16 vCPUs (AMD EPYC).", "r²SCAN optical spectrum in VASP, 4 runs (97 to 104 atoms): 465 to 755 s each on 16 vCPUs (AMD EPYC, Intel Xeon)."]}